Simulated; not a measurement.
{"formula": "CsK2AlO3", "space_group": "C2/m", "property": "relaxed structure and formation energy", "method": {"name": "r²SCAN", "program": "dft", "known_error": "On oxides and halides in our tests, it missed measured formation enthalpies by 0.07 eV per atom and volumes by 1% on average. Its competing phases and elements may have used any of our builds. Put on one zero, their energies agreed within 0.13 meV per atom in nine of ten, but about one magnetic run in fifty ended in another state."}, "notes": ["A learned potential took the relaxation's first steps, and DFT finished it. No distortion of lower symmetry was looked for, except any that an order of spins or orbitals brings, so the crystal may be unstable against one.", "The hull is built from a list of measured and predicted phases of these elements, in the same method. Most of those were relaxed by a learned potential and then loosely by DFT, which in a few left the potential's cell as it was.", "A label such as K1 counts that element's sites, in the structure's order.", "The formation energy is relative to bcc Cs, bcc K, fcc Al and O₂ molecules.", "Our list of phases has no other structure of this formula, so none was compared.", "The gap in r²SCAN is typically 20 to 30% too narrow, by our tests."], "structure": {"cell": {"a": 6.838, "b": 11.49, "c": 6.929, "beta": 104.22}, "sites": [["Cs", "4g", 0, 0.2103, 0], ["K", "4h", 0, 0.2859, 0.5], ["K", "4i", 0.1371, 0, 0.3641], ["Al", "4i", 0.3584, 0, 0.8353], ["O", "4i", 0.3653, 0, 0.1021], ["O", "8j", 0.2446, 0.1242, 0.7066]], "relaxed_in": "r²SCAN", "before_relaxation": {"source": "a calculated one, made by putting other elements into a structure from the Materials Project or the Crystallography Open Database and relaxing it with the learned potential PET-OMat", "space_group": "C2/m", "cell": {"a": 6.97, "b": 11.696, "c": 6.985, "beta": 104.29}, "sites": [["Cs", "4g", 0, 0.2142, 0], ["K", "4h", 0, 0.2851, 0.5], ["K", "4i", 0.1391, 0, 0.3637], ["Al", "4i", 0.3577, 0, 0.8361], ["O", "4i", 0.3681, 0, 0.1042], ["O", "8j", 0.2452, 0.124, 0.7076]]}}, "values": {"formation_energy_eV_per_atom": -2.142, "energy_above_hull_meV_per_atom": 3, "cohesive_energy_eV_per_atom": 4.21, "band_gap_eV": 3.61, "gap_is_direct": false, "least_direct_gap_eV": 3.63, "density_g_per_cm3": 3.6, "volume_Å3_per_atom": 18.85, "magnetic_order": "none", "dimensions_of_bonding": 3, "is_polar": false, "nearest_neighbours_Å": {"Al–O": 1.76, "K–O": 2.67, "Cs–O": 3.01}, "neighbours": {"Cs": "8 O at 3.01 to 3.57 Å, 4 K (2 at 3.45 and 2 at 3.57 Å), 2 Cs at 3.54 Å and 2 Al at 3.57 Å", "K1": "4 O (2 at 2.67 and 2 at 2.72 Å) [KO₄, with angles of 92, 99, 112 and 135°]", "K2": "5 O (1 at 2.67, 2 at 2.71 and 2 at 2.91 Å)", "Al": "4 O (2 at 1.76, 1 at 1.83 and 1 at 1.84 Å) [AlO₄ tetrahedron, angles 90 to 115°]", "O1": "2 Al at 1.83 and 1.84 Å (90° apart), 1 K at 2.67 Å and 4 Cs (2 at 3.42 and 2 at 3.57 Å)", "O2": "1 Al at 1.76 Å, 4 K at 2.67 to 2.91 Å and 2 Cs at 3.01 and 3.09 Å"}, "shortest_distances_of_other_pairs_Å": {"Al–Al": 2.61, "K–K": 2.97, "K–Al": 3.24}, "lowest_mixture_of_other_formulas": [{"formula": "K3AlO3", "space_group": "C2/m", "share_of_atoms": 0.667, "formation_energy_eV_per_atom": -2.172, "structure_is_from": "the Materials Project"}, {"formula": "Cs3AlO3", "space_group": "P2_1/c", "share_of_atoms": 0.333, "formation_energy_eV_per_atom": -2.091, "structure_is_from": "the Materials Project"}], "energy_above_that_mixture_meV_per_atom": 3}, "notes_on_the_results": {"notes": ["Through its 4 O, Al shares an edge with 1 Al. That count leaves out Cs and K.", "No moments survive from a start with parallel spins.", "The band gap is indirect, from the zone-boundary point k = (0, 1, 0.5) to Γ. The least direct gap lies at Γ. Here k is in the reciprocal axes of the conventional cell."]}, "run_times": {"relaxation_and_ground_state": ["The learned potential PET-MAD, first guess at the structure, which DFT may not use (14 atoms): 11 s on 4 vCPUs (AMD EPYC).", "r²SCAN single point, 2 runs (14 atoms): 11 s (36 k-points, spin-polarised) and 13 s (160 k-points) on 4 vCPUs (AMD EPYC).", "r²SCAN relaxation (14 atoms, 36 k-points, 5 steps): 14 s on 4 vCPUs (AMD EPYC).", "r²SCAN single point with band energies, 2 runs (14 atoms, 36 k-points): 12 s (bands at 10 k-points) and 20 s (bands at 64 k-points) on 4 vCPUs (Intel Xeon 6975P-C).", "Together these used 5.4 vCPU-minutes."]}}